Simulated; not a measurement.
{"formula": "Gd2Ru2Ir3B4", "space_group": "Fmmm", "property": "Mössbauer parameters", "of": {"nucleus": "193Ir"}, "method": {"name": "r²SCAN", "program": "dft", "known_error": "These runs use the DFT code's usual PAW data, as the ground state did."}, "notes": ["The hyperfine field rests on the calculated magnetic order, leaves out its orbital and dipolar parts, which can be as large, and isn't given as a value. It has hardly been tested at this nucleus, and may be several times off.", "Spin–orbit coupling is left out, which can move the gradients at and beside Gd and Ir. In our tests it moved some heavy elements' by next to nothing, and Bi's in Bi₂Se₃ by over half.", "The gradients are those of the magnetic state, whose order, uneven filling of the orbitals or slight distortion can give a site a gradient or an asymmetry that the structure's symmetry forbids.", "The remaining notes are on the crystal's structure and ground state.", "r²SCAN can choose the wrong magnetic order in a metal."], "values": {"sites": {"Ir1": {"isomer_shift_mm_per_s": 0.71, "quadrupole_splitting_mm_per_s": 3.18, "Vzz_1e21_V_per_m2": 20.6, "asymmetry": 0.06, "Vzz_axis": "along a", "contact_hyperfine_field_T": null}, "Ir2": {"isomer_shift_mm_per_s": 0.96, "quadrupole_splitting_mm_per_s": 4.26, "Vzz_1e21_V_per_m2": 27.6, "asymmetry": 0.04, "Vzz_axis": "along b", "contact_hyperfine_field_T": null}}, "mean_isomer_shift_mm_per_s": 0.88}, "structure": {"cell": {"a": 5.474, "b": 9.687, "c": 11.487}, "sites": [["Gd", "8i", 0, 0, 0.3616], ["Ru", "8e", 0.25, 0.25, 0], ["Ir", "4a", 0, 0, 0], ["Ir", "8f", 0.25, 0.25, 0.25], ["B", "16m", 0, 0.1606, 0.1304]], "relaxed_in": "r²SCAN", "starting_structure": "a guess, made by putting other elements into another crystal's structure, and relaxing or resizing it with learned potentials"}, "ground_state": {"method": "r²SCAN", "program": "dft", "energy_above_hull_meV_per_atom": 0, "magnetic_order": "ferromagnetic"}, "notes_on_the_results": {"notes": ["The parameters are for atoms at rest. Velocities are for the γ ray of 73 keV. The splitting has the sign of eQVzz, for the ground level's tabulated quadrupole moment Q of +751 mb (Stone, IAEA, INDC(NDS)-0833, 2021). A site's number counts its element's sites in the structure's order.", "At Ir1 the calculation gives a contact hyperfine field of −16.5 T, counted as positive along the crystal's net spin moment.", "At Ir2 the calculation gives a contact hyperfine field of −23.0 T, counted as positive along the crystal's net spin moment.", "By Löwdin's projections in the DFT code, Ir1's d orbitals hold 7.81 electrons, and dxy + dx²−y² − (dxz + dyz)/2 − dz² is −0.27, with z along the axis of Vzz; Ir2's d orbitals hold 7.82 electrons, and dxy + dx²−y² − (dxz + dyz)/2 − dz² is −0.32, with z along the axis of Vzz. These counts move charge from anions to cations, so they compare only between sites with like neighbours, and to about 0.03 electron. A positive imbalance makes Vzz more positive, but uneven p orbitals, which aren't counted, often outweigh it.", "The isomer shift is against Ir metal, from the density at the nucleus by a straight line that is fitted to the measured shifts of 7 sites. So few sites make the known error itself unsure, and five of them are complex ions, which we calculated in salts of our own choice."]}, "run_times": {"this_property": ["r²SCAN single point with electric field gradients (11 atoms, 1,372 k-points, spin-polarised): 1.8 min on 16 vCPUs (Intel Xeon).", "r²SCAN single point with electric field gradients on a coarser k-mesh as a check (11 atoms, 9×9×9 k-mesh, spin-polarised): 2.2 min on 4 vCPUs (Intel Xeon).", "r²SCAN single point (11 atoms, 768 k-points, spin-polarised): 84 s on 16 vCPUs (Intel Xeon).", "Together these used 60 vCPU-minutes."]}}